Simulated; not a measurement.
{"formula": "Sr2LaTaN4", "space_group": "Pmn2_1", "property": "Pockels effect", "method": {"name": "r²SCAN perturbation theory for χ⁽²⁾, the Raman tensors, the Born charges and the vibrations at Γ, in a clamped cell at 0 K and at low optical frequency", "program": "The DFT code, with our own scripts for combining those by Veithen, Gonze and Ghosez's formula", "known_error": "In our tests on ten bulk crystals with gaps over 1.5 eV in r²SCAN, a main entry was typically 16% from the measured one and 0.6 to 1.3 times it, but three or four times off against films of AlN and GaN, and other entries were rougher."}, "notes": ["r is in Voigt's notation, with x, y and z along a, b and c. Symmetry gives the entries that aren't listed, and all change sign in the inverted crystal.", "Each largest value is over all polarisations of the light and directions of the field. The field's sense, which isn't given, is the one that makes r positive, and its parts' signs follow that.", "A field E changes the refractive index n by −n³rE/2.", "The values leave out spin–orbit coupling.", "The remaining notes are on the crystal's structure and ground state.", "The gap in r²SCAN is typically 20 to 30% too narrow, by our tests."], "values": {"largest_r_pm_per_V": 7.48, "largest_n3r_pm_per_V": 94.8, "largest_n3r_over_the_permittivity_along_the_field_pm_per_V": 5.97, "of_the_largest_r": {"light_polarised": "along c", "field": "along c", "electrons_part_pm_per_V": 2.61, "ions_part_pm_per_V": 4.87, "clamped_permittivity_along_the_field": 15.9, "vibrations_that_give_most": [{"frequency_cm-1": 150, "part_pm_per_V": 1.84, "kinetic_energy": "55% on Sr and 35% on Ta"}, {"frequency_cm-1": 196, "part_pm_per_V": 1.05, "kinetic_energy": "65% on Sr and 25% on La"}, {"frequency_cm-1": 144, "part_pm_per_V": 1.02, "kinetic_energy": "71% on La and 20% on Sr"}]}, "r_pm_per_V": {"r33": 7.48, "r23": -3.28, "r13": -3.11, "r42": -1.74, "r51": -1.4}, "electrons_parts_pm_per_V": {"r33": 2.61, "r23": -1.26, "r13": -0.81, "r42": -1.15, "r51": -0.83}, "ions_parts_pm_per_V": {"r33": 4.87, "r23": -2.02, "r13": -2.3, "r42": -0.59, "r51": -0.57}, "refractive_indices_for_light_polarised": {"along a": 2.361, "along b": 2.228, "along c": 2.331}}, "structure": {"cell": {"a": 7.745, "b": 7.073, "c": 5.701}, "sites": [["Sr", "4b", 0.2449, 0.167, 0], ["La", "2a", 0, 0.3609, 0.4941], ["Ta", "2a", 0, 0.6735, 0.9721], ["N", "2a", 0, 0.405, 0.0621], ["N", "2a", 0, 0.6662, 0.6345], ["N", "4b", 0.2183, 0.8053, 0.0495]], "relaxed_in": "r²SCAN", "starting_structure": "a calculated one from the Alexandria database"}, "ground_state": {"method": "r²SCAN", "program": "dft", "energy_above_hull_meV_per_atom": 18, "magnetic_order": "none"}, "notes_on_the_results": {"notes": ["The electrons' response keeps r²SCAN's own gap, which is about 2.1 eV on its k-mesh, though a mesh can miss the band edges. The cell is clamped, as above its acoustic resonances, so the part that a piezoelectric strain adds is left out.", "The product n³r is largest for about the same light and field as r.", "The ratio of n³r to the clamped permittivity along the field is largest for about the same light and field as r."]}, "run_times": {"this_property": ["r²SCAN DFPT Raman tensors and χ⁽²⁾ with their ground state (16 atoms, 48 k-points, further k-points of its own for the field's response): 2.7 min on 16 vCPUs (AMD EPYC).", "r²SCAN DFPT Γ-point phonons, permittivity and Born charges with their ground state (16 atoms, 48 k-points, further k-points of its own for the field's response): 42 s on 16 vCPUs (AMD EPYC).", "Together these used 55 vCPU-minutes."]}}